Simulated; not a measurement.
{"step": "BH3* + F* → BH2* + HF*", "covered_by": "F*, 14 in the cell, or 13.6 a nm²", "face": "Ir(111)", "about": "Part of a network of reactions for the thermal atomic layer deposition of Ir on itself. The slab was cut from the crystal at rev-vdW-DF2's lattice (a = 3.859 Å), and is 11.1 Å thick, with its lowest 67% of atoms held. In rev-vdW-DF2's tests of this slab with Cl, CO and an adatom, a finer k-mesh than the energies' moved an energy of adsorption by up to 0.02 eV (1.0%), a wider cell (where the site was the same) by 0.05 eV (2.3%), and more held layers by 0.06 eV (2.9%), where the percentages are of those energies' mean size.", "method": "Plane-wave PAW DFT in our DFT code. rev-vdW-DF2 made the structures and vibrations, from starts that learned potentials proposed, and r²SCAN+rVV10, optB88-vdW and RPBE are single points on those structures. optB88-vdW is close kin to rev-vdW-DF2, so their agreement shows little. RPBE has no dispersion, so it binds large fragments too weakly, to the slab and to each other. A star marks what is adsorbed. Energies are electronic, with no zero-point energy unless they say so. PET-MAD ran with D3 dispersion. The slab is Ir96, with its lowest 64 atoms held, in a cell of 1.03 nm² by 27.5 Å, with a dipole correction. Its k-mesh is 2×2 shifted for structures and 3×3 shifted for energies, which are extrapolated from a Gaussian smearing of 0.2 eV. Each energy had a search for lower electronic states. rev-vdW-DF2's also tested for a magnet, and the other methods have spin only where it found one. In a bond or a structure the slab's atoms are marked (s) and the layer's (l), and z is from the slab's highest atom under the layer alone. Atoms count as bonded within 1.22 times the sum of their covalent radii plus 0.1 Å, and hollows of different stacking aren't told apart. Wavenumbers are with the slab held still, so by the reduced mass the stretch of a bond to one of its atoms is too low, by up to about half where that atom is much the lighter. The layer is held still too, so the stretch of a heavy atom's bond to one of its light atoms can be several times too low. The layer's copies are spectators, and whatever the equation names is added to them. Every structure has that same count, which stay whole on the slab but are arranged anew, and its energy is taken against the layer alone, as its own search arranged it, which needn't be the lowest way. What is added can squeeze the spectators into the rest of a small cell, which can cost more than on a wide face at this coverage. Only a metal atom that is added, bare or in a complex, may bond to spectators, and not if one of its ligands is their like. Any other bond to one counts as another species, and so as another step. Whether such a layer would form, or last at a process's temperature, isn't tested here. Each reactant and product is at its lowest found, in a cell of its own with the whole layer.", "the_layer_alone_in_rev-vdW-DF2": {"copies_by_their_bonds": {"F to 1 Ir": 14}}, "search": "The learned potential PET-MAD began 36 scans and 80 guesses with the bonds half made, tried tops in 64 further arrangements of the spectators, and refined the lowest.", "known_errors": ["Against 15 barriers of small molecules on Ru, Rh, Ir and NiAl, derived from measurements (three are those of functionals that match molecular beams, one of them RPBE), the mean absolute error was 0.41 eV (46% of the mean size) in rev-vdW-DF2, 0.50 (55%) in r²SCAN+rVV10, 0.35 (39%) in optB88-vdW and 0.16 (18%) in RPBE. On average rev-vdW-DF2 put the 7 from the gas 0.56 eV (77%) too low, the 5 splittings on the surface 0.29 eV (31%) too low and the 3 recombinations 0.28 eV (22%) too high. In rev-vdW-DF2, 29 differences between them of over 0.2 eV (0.87 on average) were 58% off, and 86% had the right sign. So rev-vdW-DF2 missed our pass mark (0.2 eV and 25%, with differences under 50% off and 85% right in sign). RPBE met it. Trends between faces are barely tested. No measured case had a halogen, a precursor or a large ligand, or was on Mo or a silicide.", "That check is of clean faces. Among spectators only two values were checked, water's binding among O on Ru and CO's barrier to burning among O on Rh (with 0.44 of a layer, against the measured 0.5), and the mean absolute error was 0.18 eV (20% of the mean size) in rev-vdW-DF2, 0.33 (37%) in r²SCAN+rVV10, 0.18 (21%) in optB88-vdW and 0.27 (30%) in RPBE. These are too few for a pass.", "A lower arrangement may exist. A fragment that is no step's reactant has seldom had such a start.", "Of 161 random states and tops on covered faces, a search twice as long from another seed found one lower by over 0.1 eV for 29 (18%), by 1.12 eV at most, and only a higher one for 25. It found one for 1 of the 2 that had none.", "In 14 random cases with no spin in the narrower cells, VASP's r²SCAN+rVV10 gave the saddles' heights over their two ends within 0.008 eV of this program's on average (1.0% of their mean size), and 0.04 eV at worst."], "outcome": "Its barrier is unknown, which doesn't show that the step is slow. The search with the potential found no path from these reactants to these products. That may mean that the layer leaves it no room or reacts with it, or only that the search failed.", "notes": ["BH3* is bound differently on the clean face (B to 3 Ir; H to 1 Ir (×3)), so the two faces' values are of unlike states."], "doubts": ["Some of these results are doubtful; see the notes after them."], "notes_on_the_results": {"doubts": ["In rev-vdW-DF2 1 of 3 starts of BH3* didn't stay as they were. The lowest of those bonded to a spectator, or changed or pushed off one, 3.56 eV below the given state, which may be short-lived."]}, "run_times": ["a search for a fragment's layers with the learned potential PET-MAD (118 atoms): 2,085 s on 16 vCPUs (AMD EPYC).", "anneals by molecular dynamics, and relaxations with a learned potential, and not DFT (110 atoms): 94 s on one shared H100.", "relaxations with a learned potential, and not DFT (110 atoms): 1 s on one shared H100.", "rev-vdW-DF2 relaxation of a slab in our DFT code, 4 runs (110 atoms): 66 to 93 s each on 16 vCPUs (AMD EPYC).", "rev-vdW-DF2 single point on a slab in our DFT code, with a search for lower electronic states (110 atoms): 434 s on 16 vCPUs (AMD EPYC).", "a search for a fragment's poses with the learned potential PET-MAD (100 atoms): 188 s on 16 vCPUs (AMD EPYC).", "a search for a step's saddles with the learned potential PET-MAD, 2 runs (101 to 115 atoms): 1,668 to 3,287 s each on 16 vCPUs (AMD EPYC, Intel Xeon).", "a search for a fragment's poses among spectators with the learned potential PET-MAD (114 atoms): 770 s on 16 vCPUs (Intel Xeon)."]}